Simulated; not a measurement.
{"material": "amorphous Ti₇₈Zr₂₂ oxide", "nominal_atomic_percent": {"O": 66.67, "Ti": 26.0, "Zr": 7.33}, "how_its_cells_were_made": "The learned potential PET-MAD-S 1.6 cooled 6 melts of about 100 atoms (starting temperature 2900 to 3300 K) at 63 to 74 K/ps, with its pressure corrected to DFT's, to 45% of their starting temperature, and then to 300 K in a few ps. VASP, in r²SCAN+rVV10 without spin, then relaxed each glass's atoms and volume at 0 K. Springs kept the hot anions from pairing. So fast a quench leaves more disorder than a real glass has, and the composition may really crystallise or unmix.", "cell": "Number 4 of 6. One cell's values scatter about the glass's.", "atoms_in_the_cell": {"O": 66, "Ti": 26, "Zr": 7}, "structure": {"method": "A learned potential's quench, last relaxed in r²SCAN+rVV10 by our DFT code.", "cubic_cell_side_angstrom": 10.405, "positions_angstrom": {"O": [[3.12, 6.37, 8.18], [0.41, 8.38, 0.9], [0.58, 5.75, 9.82], [2.77, 3.99, 7.85], [2.58, 6.89, 5.34], [9.34, 9.63, 7.63], [0.99, 3.01, 9.61], [1.49, 1.46, 3.91], [7.6, 9.5, 5.64], [2.96, 1.13, 0.47], [5.6, 0.95, 1.37], [5.08, 6.18, 10.28], [9.98, 5.66, 4.5], [6.75, 5.92, 4.86], [8.39, 2.16, 8.62], [4.45, 5.09, 6.3], [0.33, 0.87, 1.37], [6.91, 0.86, 3.67], [6.18, 3.46, 2.07], [9.77, 0.08, 4.23], [5.23, 7.82, 5.78], [1.95, 4.36, 4.95], [4.71, 8.34, 8.67], [6.2, 8.59, 0.48], [4.91, 3.47, 10.21], [3.4, 9.45, 5.13], [8.35, 7.03, 1.56], [0.92, 8.0, 8.62], [8.65, 7.37, 9.43], [0.82, 0.67, 8.87], [3.9, 4.21, 2.96], [0.74, 5.82, 6.83], [0.22, 3.07, 6.69], [9.83, 3.62, 1.12], [2.81, 9.32, 7.67], [5.79, 6.17, 2.21], [1.02, 0.68, 6.32], [2.24, 9.69, 2.58], [8.18, 9.58, 1.97], [0.84, 7.96, 3.62], [6.84, 8.55, 7.63], [3.1, 8.0, 0.48], [7.98, 7.88, 4.0], [5.79, 3.25, 7.61], [8.36, 4.72, 2.75], [3.73, 1.54, 8.16], [3.16, 2.25, 5.79], [9.75, 3.22, 4.36], [7.91, 4.05, 6.31], [3.84, 1.63, 3.14], [7.48, 4.41, 10.08], [8.88, 6.88, 6.57], [5.63, 2.94, 4.95], [3.0, 4.8, 0.47], [8.02, 1.82, 0.9], [8.68, 10.1, 10.0], [1.5, 3.35, 2.38], [9.27, 4.8, 8.12], [6.35, 5.69, 7.97], [8.42, 1.43, 6.14], [0.64, 8.65, 5.98], [0.85, 5.82, 2.05], [3.35, 7.06, 2.75], [5.21, 8.67, 3.01], [6.29, 0.46, 9.32], [5.51, 0.34, 6.64]], "Ti": [[9.69, 4.58, 6.11], [1.65, 7.52, 1.99], [10.06, 6.5, 8.5], [5.62, 1.97, 3.09], [4.8, 7.73, 1.48], [6.14, 4.51, 5.82], [9.09, 8.45, 0.65], [4.74, 2.01, 6.55], [7.4, 7.63, 5.89], [1.26, 4.4, 0.45], [4.7, 4.67, 1.45], [7.73, 3.8, 8.3], [10.31, 4.39, 2.99], [4.07, 7.99, 4.32], [7.5, 6.37, 2.99], [4.59, 9.13, 6.98], [9.96, 1.68, 5.38], [0.7, 7.04, 5.24], [7.1, 0.1, 0.67], [2.84, 7.93, 9.01], [2.63, 5.27, 6.4], [2.69, 3.05, 3.9], [7.92, 3.64, 1.21], [8.08, 9.87, 3.88], [2.01, 0.98, 2.0], [0.67, 9.63, 7.67]], "Zr": [[4.51, 4.87, 8.7], [1.44, 9.9, 4.49], [6.55, 7.32, 9.21], [9.9, 1.62, 10.21], [7.63, 0.17, 7.59], [4.64, 1.52, 9.99], [1.78, 2.18, 7.75]]}}, "density": {"method": "The volume that VASP's r²SCAN+rVV10 gave after the learned potential's quench.", "known_error": "It was 4% from the measured density (root mean square) in 45 oxide glasses and dense films.", "g_per_cm3": 4.33}, "thermal_conductivity": {"method": "Calculated by the harmonic theory of Allen and Feldman, in r²SCAN+rVV10 without spin, by our plane-wave PAW DFT code. That relaxed the cell's atoms again at its volume, to 0.003 eV/Å, and found its force constants by perturbation theory, at 500 eV and Γ. They were interpolated to 4×4×4 wavevectors, with the long-ranged forces of the Born charges. A mode's diffusivity sums its couplings to the others by the heat flux, and we gave that sum's delta function a Gaussian's standard deviation of 1.2 meV, which is four spacings of the lower half of the modes. The modes have Bose–Einstein statistics, and the structure is frozen at every temperature. Anharmonicity, the long free paths of sound waves, any electrons' heat and a film's interfaces are left out.", "known_error": "It usually reads low, and it failed its check on films. For about 55 bulk oxide glasses at room temperature, it gave a median 0.8 of the measured value, and 0.65 to 1.1 for eight in ten. About a quarter of those were measured as diffusivities, which we multiplied by our own heat capacities. For 19 oxide and nitride films the median was 0.8 too, but that range was 0.5 to 1.6, and it predicted the changes between one laboratory's films no better than assuming none. In–Zn and In–Ga–Zn oxides read 0.45 to 0.75, and no oxide of Hf or Zr could be checked. Other temperatures are nearly unchecked, and the cold values can be much lower still, as Si₃N₄'s was at 100 K.", "cautions": ["Some of these results are doubtful; see the notes after them."], "at_300_k_w_per_m_k": 1.22, "along_x_y_and_z_at_300_k_w_per_m_k": [1.23, 1.21, 1.22], "by_temperature_w_per_m_k": {"100 K": 0.547, "150 K": 0.805, "200 K": 0.992, "250 K": 1.12, "300 K": 1.22, "400 K": 1.34, "500 K": 1.4, "600 K": 1.44}, "notes_on_the_results": {"cautions": ["In this cell, some interpolated modes away from Γ are imaginary, and are left out.", "In this cell, halving or doubling the Gaussian changes the value at 100 K by 11%."]}}, "dielectric_response": {"method": "Perturbation theory in r²SCAN+rVV10 by our DFT code, on a shifted 2×2×2 mesh, with the ions' part from the harmonic modes at Γ. One soft mode can dominate that part in a cell.", "known_error": "These weren't themselves checked against measurements. In 356 oxide cells both constants were a median 2% above those of a method in VASP, whose static constant erred by about 25% against measured oxides. That one was 1.6 to 1.8 times too high for five of nine films with much La or Zr, and only 0.4 to 0.6 of the four highest measured constants, those of Nb₂O₅, SrTa₂O₆, LaLuO₃ and a bismuth borate.", "electronic_dielectric_constant": 5.54, "static_dielectric_constant": 32.5, "mean_born_charges_e": {"O": -2.69, "Ti": 5.34, "Zr": 5.57}}, "run_times": ["r²SCAN+rVV10 relaxation, perturbation theory with a field and Allen–Feldman sums in our DFT code (99 atoms): 521 s on 16 vCPUs (AMD EPYC)."]}